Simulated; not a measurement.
{"formula": "Sr2CaBiO6", "space_group": "R-3", "property": "Bader charges", "method": {"name": "r²SCAN, with Bader's analysis of the density", "program": "our DFT code", "known_error": "In our tests on over 100 crystals, our DFT code's and VASP's mean charges of an element differed by 0.01 e in the median, and by about 0.3 e at most, in perchlorates, where our DFT code's match a calculation with all the electrons."}, "notes": ["A Bader charge is not an oxidation state: in a salt it's usually smaller, and in an alloy it also counts how the atoms share the space.", "Our own script averages the atoms' charges, and gives any maximum of the density on a bond between two like atoms of a non-metal or metalloid to those atoms.", "Electrons between the atoms, as in an electride, count as an atom's unless the density has a maximum there.", "The values leave out spin–orbit coupling.", "The remaining notes are on the crystal's structure and ground state.", "r²SCAN can give a metal moments that are too large, or that the real one lacks, and can choose the wrong order."], "caution": "The crystal's structure or ground state is in some doubt; see the notes after the results.", "structure": {"cell": {"a": 6.057, "c": 14.346}, "sites": [["Sr", "6c", 0, 0, 0.2582], ["Ca", "3a", 0, 0, 0], ["Bi", "3b", 0, 0, 0.5], ["O", "18f", 0.0235, 0.4238, 0.2499]], "relaxed_in": "r²SCAN", "starting_structure": "a calculated one from the Open Quantum Materials Database"}, "values": {"mean_charges_e": {"Sr": 1.64, "Ca": 1.57, "Bi": 2.61, "O": -1.24}, "mean_basin_volumes_Å3": {"Sr": 17.6, "Ca": 11.2, "Bi": 12.0, "O": 15.6}}, "ground_state": {"method": "r²SCAN", "program": "our DFT code", "energy_above_hull_meV_per_atom": 98, "magnetic_order": "ferromagnetic"}, "notes_on_the_results": {"notes": ["The remaining notes are on the crystal's structure and ground state.", "The crystal's carriers and moments are those of holes in its anions' p bands. A functional without exact exchange spreads such holes too far, and so can a hybrid on the same symmetric structure. A real crystal would probably trap them, on single anions or in bonds between two, and not be a magnetic metal."]}, "run_times": {"this_property": ["Our DFT code, r²SCAN single point with Bader charges (10 atoms, 640 k-points, spin-polarised): 23 s on 16 vCPUs (Intel Xeon)."]}}